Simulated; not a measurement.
{"formula": "Pa(SO4)2Br", "space_group": "P-3m1", "property": "spin–orbit splittings at the band edges", "method": {"name": "r²SCAN with spin–orbit coupling", "program": "dft", "known_error": "In our tests on 11 semiconductors with no atom heavier than tellurium, r²SCAN's split-off energies were typically 5% under the measured ones (in Carrier and Wei, arXiv:cond-mat/0403409), while its gaps are usually too narrow, and its spin splittings have had only one test against measurement (Sakano et al., arXiv:1205.3005)."}, "notes": ["The bands, and so the gap, were made self-consistent with spin–orbit coupling, with no atom moved.", "The crystal has an inversion, which with time reversal keeps every level twofold, so no band's spins are split.", "The remaining notes are on the crystal's structure and ground state.", "Few compounds of Pa have been made, so a missing competing phase is likelier than usual.", "Where empty 5f levels set the gap, that in r²SCAN can be far narrower than a hybrid functional's, and we haven't tested it against measurement.", "With spin–orbit coupling a gap in r²SCAN is usually too narrow, so it needn't be nearer the real one than the gap without."], "caution": "Some of these results are doubtful; see the notes after them.", "values": {"r²SCAN_gap_without_the_coupling_eV": 1.69, "r²SCAN_gap_with_the_coupling_eV": 1.45, "valence_top_at": "L", "conduction_bottom_at": "L", "valence_spin_splitting_meV": 0, "valence_spin_splitting_coefficient_α_eV_Å": 0, "conduction_spin_splitting_meV": 0, "conduction_spin_splitting_coefficient_α_eV_Å": 0}, "structure": {"cell": {"a": 6.026, "c": 5.859}, "sites": [["Pa", "1a", 0, 0, 0], ["S", "2d", "1/3", "2/3", 0.2341], ["Br", "1b", 0, 0, 0.5], ["O", "2d", "1/3", "2/3", 0.4764], ["O", "6i", 0.2017, 0.7983, 0.1336]], "relaxed_in": "r²SCAN", "starting_structure": "a calculated one from the Alexandria database"}, "ground_state": {"method": "r²SCAN", "program": "dft", "energy_above_hull_meV_per_atom": 0, "magnetic_order": "none"}, "notes_on_the_results": {"notes": ["Without the coupling, the conduction edge at A has three levels within 245 meV. With it, the second pair of levels there lies 379 meV higher than the first, and the third 514 meV higher. The closest fit to one threefold level has a split-off energy of 390 meV. That doesn't count as a value, since they may be unrelated f levels of Pa.", "Without the coupling, the valence edge isn't a threefold level that lies clear of the other bands, so it gets no split-off energy."]}, "run_times": {"this_property": ["r²SCAN+SOC single point with band energies (12 atoms, 4×4×4 k-mesh, with a search for the band edges over many further k-points): 7 s on 16 vCPUs (Intel Xeon)."]}}